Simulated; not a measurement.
{"material": "amorphous SiO₂/largely crystalline HfO₂ with an oxide layer of 50% Ge and 50% Pm", "family": "dipole layers between amorphous silica and largely crystalline hafnia", "design": {"dopant": "Pm", "codopant": "Ge", "share": 50}, "added_cations_1e14_per_cm2": {"Ge": 3.63, "Pm": 3.63}, "method": "Learned potentials made this structure. NEP89 quenched the two films, and PET-MAD relaxed them, and then, with every mass set to 25 u, melted the middle of the stack at 5000 K, held it at 3200 K for 4.5 ps, cooled it to 1400 K in 9 ps and then to 100 K, and relaxed it. r²SCAN in our DFT code at 500 eV (PAW, Γ point, dipole correction) then relaxed it for up to 12 steps, towards 0.12 eV/Å. Atoms tagged 0 stayed where the potentials put them, and those tagged 2 moved as one body. The undoped stacks' and crystalline oxides' values were calculated beforehand in our DFT code, with the same PAW files. A threshold shift is the vacuum step of a blank, which is the same stack with a layer of HfO₂, less this stack's. The learned potential is poor for open 4f shells, so it melted La in place of Pm, and only the DFT relaxation tells the two apart. There Pm is trivalent, with its 4f electrons held in the core, so their levels are left out of the gap.", "check_against_measurements": "This method missed its check: for six elements, differences between mean shifts were 0.32 V off, where 0.25 was allowed and predicting no change gives 0.44. That supports a large change's direction, and not its size. The other quantities are unchecked. No measured shift was compared for Ge. No measured shift was compared for Pm.", "limits": "There is no silicon channel, gate metal or fixed charge, and the layer was put at the interface by hand. The potentials have no explicit long-range electrostatics. PET-MAD's energies favour large dipoles more than r²SCAN's do, so it probably exaggerates differences between layers. The slab's free faces can set its gap. The melt's height is fixed by an assumed volume for each oxide, which the added thickness mostly repeats.", "note": "This is one small glass. Its step scatters from glass to glass by 0.6 to 1.2 V, depending on the layer, so only the mean of many is a prediction. A state's shares are as our DFT code divides it among the atoms, and another division would give other shares.", "caution": "Some of these results are doubtful; see the notes after them.", "zero_of_the_shifts": "The blank only adds HfO₂ to HfO₂, which should shift nothing, yet its vacuum step lies 0.26 ± 0.05 V from that of the stack with no layer, for an unknown cause. So the zero of these shifts is unsure by about that much, and those from the blank were mostly more negative than the measured ones. This layer's mean shift is negative from the blank and positive from the stack with no layer, so the calculation doesn't show which way it moves a threshold.", "threshold_shift_of_all_cells_V": {"mean": -0.233, "standard_error": 0.072, "cells": 126, "mean_from_the_stack_with_no_layer": 0.036}, "r2SCAN": {"vacuum_step_hafnia_less_silica_eV": -1.371, "slab_gap_eV": 4.005, "highest_filled_state_shares": {"Si": 0.02, "O": 0.95, "Hf": 0.0, "Ge": 0.0, "Pm": 0.03}, "lowest_empty_state_shares": {"Si": 0.05, "O": 0.56, "Hf": 0.07, "Ge": 0.27, "Pm": 0.06}, "threshold_shift_V": 0.75, "largest_force_left_eV_per_angstrom": 0.092, "dopants": {"Ge": {"effective_coordination_number": 4.11, "oxygen_bond_angstrom": 1.769, "share_of_its_oxygens_on_Si": 0.29, "share_of_its_oxygens_on_Hf": 0.53}, "Pm": {"effective_coordination_number": 5.33, "oxygen_bond_angstrom": 2.358, "share_of_its_oxygens_on_Si": 0.24, "share_of_its_oxygens_on_Hf": 0.53}}, "Si_O_Si_bridges": 43, "oxygens_on_one_Si": 10, "O_O_bonds": 0}, "structure_from_the_learned_potentials": {"cell_angstrom": [10.5, 10.5, 30.0], "elements": "Si O O Si Si O O O O Si O O O Si O Si O Si O O O O Si O Si Si Si Si O O Si O O O Si Si Si Si O O O O Si O O O Si O O O O O O O O Si O O O O O O O O O Si O Si O Si O Si O O O Hf O O Hf O Hf Hf Hf O O Hf Hf O Hf O O O Hf O Hf O O O O O Hf Hf O O Hf O Hf O O O O O O Hf Hf O O Hf O O O O O Hf O Hf O O O Hf O Hf O O O Hf Hf O O Hf O O O O Ge O Ge O O O Ge Pm Pm Ge O O O O O Pm O O Pm O O O", "tags": "0111101011101010110111000111001100110100100001010011111111011110001000012122112121212112222112111121222122111121111221221211222222122112121121211111111111111111111111", "positions_angstrom": [[6.169, 8.598, 8.856], [0.805, 0.24, 11.737], [9.579, 3.081, 10.218], [9.833, 10.112, 11.365], [5.802, 2.016, 11.696], [3.147, 6.063, 7.097], [1.207, 7.531, 14.413], [7.966, 6.501, 6.354], [5.463, 8.192, 10.244], [8.281, 6.118, 12.569], [8.639, 4.564, 12.237], [3.481, 0.656, 8.517], [5.027, 6.609, 12.249], [1.668, 5.991, 7.787], [4.668, 9.249, 12.602], [1.436, 3.488, 6.488], [8.071, 1.687, 14.818], [1.025, 1.559, 12.663], [7.749, 8.847, 9.048], [3.868, 3.698, 18.926], [5.352, 1.01, 10.516], [3.049, 7.779, 11.182], [9.06, 3.06, 6.834], [9.16, 4.525, 7.478], [2.323, 1.757, 8.705], [8.909, 3.068, 11.718], [5.359, 5.994, 13.694], [2.166, 6.476, 10.846], [2.502, 4.258, 5.475], [5.231, 5.897, 5.697], [8.734, 7.775, 9.87], [0.463, 3.555, 18.831], [0.892, 1.212, 9.226], [1.892, 6.64, 9.267], [4.583, 8.001, 11.576], [4.731, 0.815, 16.414], [6.396, 6.218, 6.841], [5.35, 10.227, 13.685], [6.425, 4.864, 7.778], [9.197, 1.808, 7.867], [5.835, 5.262, 16.966], [5.918, 7.503, 7.697], [6.14, 3.351, 7.201], [2.119, 2.193, 7.152], [5.834, 2.175, 8.271], [2.924, 2.899, 9.667], [3.899, 4.96, 6.124], [1.164, 4.974, 13.865], [10.445, 3.09, 5.893], [4.702, 3.563, 6.452], [9.495, 6.673, 13.468], [2.201, 2.607, 12.175], [7.023, 6.084, 13.649], [10.062, 2.339, 12.672], [5.097, 4.422, 13.987], [3.179, 3.459, 11.157], [2.88, 5.037, 11.163], [9.132, 0.601, 10.272], [7.493, 2.953, 6.319], [4.742, 3.25, 11.554], [8.073, 6.926, 11.145], [9.887, 8.681, 10.59], [3.187, 0.69, 17.024], [9.209, 6.753, 8.685], [0.376, 6.528, 6.867], [5.028, 0.92, 8.935], [8.992, 10.083, 12.739], [9.854, 1.72, 9.35], [5.696, 10.062, 8.435], [9.309, 6.097, 7.237], [1.32, 4.409, 7.848], [0.63, 6.424, 13.404], [7.367, 10.143, 22.707], [8.08, 1.228, 18.635], [2.114, 2.408, 24.473], [5.618, 3.779, 22.998], [7.364, 6.294, 18.715], [9.103, 8.719, 20.916], [3.869, 6.363, 24.1], [2.043, 8.764, 20.662], [2.117, 3.778, 23.0], [3.823, 7.061, 16.773], [9.117, 9.029, 23.0], [4.024, 9.248, 19.059], [5.62, 5.218, 24.524], [7.441, 2.227, 20.335], [0.328, 7.341, 20.309], [7.366, 7.617, 22.516], [0.369, 6.364, 24.1], [0.364, 7.616, 22.516], [9.117, 7.659, 24.473], [5.626, 6.274, 20.642], [1.971, 9.896, 18.606], [5.619, 10.468, 24.523], [2.08, 4.934, 18.849], [6.78, 9.624, 14.098], [0.294, 6.086, 18.574], [9.209, 3.495, 20.692], [2.114, 7.658, 24.475], [2.46, 1.001, 19.926], [2.116, 9.028, 23.002], [7.369, 6.364, 24.099], [3.862, 7.616, 22.517], [5.614, 1.012, 20.096], [0.368, 1.115, 24.098], [0.367, 10.142, 22.71], [0.442, 2.2, 20.379], [0.25, 0.8, 18.892], [0.905, 10.311, 16.685], [9.082, 6.237, 20.495], [0.364, 2.366, 22.514], [8.803, 3.955, 17.027], [2.381, 8.279, 17.301], [9.161, 4.755, 18.903], [7.353, 7.465, 20.443], [9.117, 10.467, 24.524], [3.861, 2.366, 22.514], [5.58, 4.888, 19.175], [0.369, 4.893, 22.71], [2.118, 10.467, 24.524], [2.112, 3.45, 20.866], [5.615, 2.409, 24.469], [2.102, 6.23, 20.424], [3.841, 7.601, 20.388], [2.12, 5.216, 24.525], [3.868, 1.115, 24.098], [9.115, 2.409, 24.469], [3.868, 4.892, 22.71], [5.615, 7.659, 24.472], [9.118, 3.78, 22.998], [7.261, 3.768, 19.061], [7.368, 1.116, 24.096], [3.867, 10.142, 22.71], [9.142, 0.982, 20.93], [4.991, 2.341, 15.988], [5.617, 9.03, 22.999], [3.862, 2.308, 20.416], [7.363, 2.368, 22.513], [5.607, 3.485, 20.88], [9.117, 10.17, 19.457], [9.119, 5.218, 24.524], [5.613, 8.796, 20.876], [7.368, 4.895, 22.708], [0.122, 8.785, 18.819], [6.895, 6.765, 17.036], [9.161, 9.916, 15.667], [1.854, 0.952, 15.815], [8.384, 6.9, 16.258], [5.627, 7.94, 17.079], [0.874, 6.556, 11.782], [5.662, 9.977, 19.14], [6.836, 3.637, 15.423], [9.59, 1.83, 16.822], [8.282, 10.491, 14.314], [4.499, 10.389, 15.062], [7.384, 2.426, 11.708], [7.28, 9.132, 19.093], [3.987, 6.351, 18.741], [1.616, 0.943, 14.065], [2.85, 4.12, 14.975], [2.571, 5.367, 16.888], [4.421, 6.697, 14.831], [10.462, 8.002, 16.243], [5.508, 1.235, 13.082], [5.729, 0.235, 17.512], [1.358, 2.58, 16.132]]}, "structure_after_r2SCAN": {"cell_angstrom": [10.5, 10.5, 30.0], "elements": "Si O O Si Si O O O O Si O O O Si O Si O Si O O O O Si O Si Si Si Si O O Si O O O Si Si Si Si O O O O Si O O O Si O O O O O O O O Si O O O O O O O O O Si O Si O Si O Si O O O Hf O O Hf O Hf Hf Hf O O Hf Hf O Hf O O O Hf O Hf O O O O O Hf Hf O O Hf O Hf O O O O O O Hf Hf O O Hf O O O O O Hf O Hf O O O Hf O Hf O O O Hf Hf O O Hf O O O O Ge O Ge O O O Ge Pm Pm Ge O O O O O Pm O O Pm O O O", "tags": "0111101011101010110111000111001100110100100001010011111111011110001000012122112121212112222112111121222122111121111221221211222222122112121121211111111111111111111111", "positions_angstrom": [[6.169, 8.598, 8.856], [0.803, 0.241, 11.656], [9.597, 3.103, 10.182], [9.818, 10.122, 11.35], [5.828, 2.064, 11.636], [3.147, 6.063, 7.097], [1.245, 7.593, 14.339], [7.966, 6.501, 6.354], [5.437, 8.218, 10.216], [8.315, 6.12, 12.556], [8.679, 4.569, 12.232], [3.481, 0.656, 8.517], [5.127, 6.603, 12.119], [1.668, 5.991, 7.787], [4.725, 9.255, 12.578], [1.436, 3.488, 6.488], [8.136, 1.839, 14.705], [1.078, 1.574, 12.544], [7.749, 8.847, 9.048], [3.912, 3.806, 18.602], [5.367, 1.01, 10.507], [3.048, 7.794, 11.217], [9.06, 3.06, 6.834], [9.16, 4.525, 7.478], [2.323, 1.757, 8.705], [8.942, 3.087, 11.686], [5.372, 5.964, 13.565], [2.169, 6.498, 10.842], [2.502, 4.258, 5.475], [5.231, 5.897, 5.697], [8.732, 7.778, 9.866], [0.471, 3.645, 18.48], [0.892, 1.212, 9.226], [1.892, 6.64, 9.267], [4.594, 8.01, 11.554], [4.739, 0.946, 16.267], [6.396, 6.218, 6.841], [5.34, 10.301, 13.629], [6.425, 4.864, 7.778], [9.197, 1.808, 7.867], [5.93, 5.368, 16.666], [5.918, 7.503, 7.697], [6.14, 3.351, 7.201], [2.119, 2.193, 7.152], [5.834, 2.175, 8.271], [2.943, 2.943, 9.595], [3.899, 4.96, 6.124], [1.219, 5.012, 13.799], [10.445, 3.09, 5.893], [4.702, 3.563, 6.452], [9.519, 6.682, 13.453], [2.242, 2.633, 12.07], [7.041, 6.05, 13.632], [10.115, 2.352, 12.61], [5.098, 4.403, 13.847], [3.219, 3.503, 11.078], [2.914, 5.074, 11.139], [9.11, 0.614, 10.264], [7.493, 2.953, 6.319], [4.791, 3.303, 11.434], [8.077, 6.924, 11.139], [9.877, 8.691, 10.584], [3.22, 0.874, 16.935], [9.209, 6.753, 8.685], [0.376, 6.528, 6.867], [5.028, 0.92, 8.935], [8.985, 10.115, 12.735], [9.854, 1.72, 9.35], [5.696, 10.062, 8.435], [9.309, 6.097, 7.237], [1.32, 4.409, 7.848], [0.658, 6.453, 13.374], [7.404, 10.287, 22.369], [8.158, 1.426, 18.296], [2.15, 2.551, 24.134], [5.654, 3.923, 22.659], [7.376, 6.426, 18.421], [9.145, 8.864, 20.58], [3.906, 6.506, 23.762], [2.05, 8.904, 20.348], [2.154, 3.921, 22.661], [3.777, 7.161, 16.508], [9.153, 9.173, 22.662], [4.041, 9.382, 18.785], [5.656, 5.361, 24.185], [7.487, 2.37, 19.999], [0.345, 7.471, 19.989], [7.402, 7.761, 22.178], [0.406, 6.508, 23.762], [0.401, 7.76, 22.177], [9.153, 7.802, 24.135], [5.659, 6.433, 20.34], [1.994, 10.021, 18.36], [5.655, 10.611, 24.184], [2.103, 5.029, 18.598], [6.76, 9.768, 14.158], [0.334, 6.197, 18.28], [9.246, 3.634, 20.368], [2.151, 7.801, 24.137], [2.43, 1.144, 19.727], [2.153, 9.172, 22.663], [7.405, 6.508, 23.761], [3.898, 7.76, 22.178], [5.647, 1.154, 19.801], [0.404, 1.258, 23.759], [0.404, 10.285, 22.371], [0.487, 2.312, 20.048], [0.29, 0.93, 18.54], [1.016, 10.361, 16.414], [9.11, 6.368, 20.18], [0.4, 2.509, 22.175], [8.806, 4.072, 16.707], [2.35, 8.34, 17.129], [9.189, 4.878, 18.565], [7.406, 7.599, 20.117], [9.154, 10.611, 24.185], [3.897, 2.509, 22.176], [5.61, 5.03, 18.879], [0.405, 5.037, 22.372], [2.154, 10.61, 24.186], [2.142, 3.626, 20.508], [5.651, 2.552, 24.13], [2.136, 6.38, 20.127], [3.859, 7.717, 20.065], [2.156, 5.36, 24.187], [3.904, 1.258, 23.76], [9.151, 2.552, 24.131], [3.904, 5.036, 22.372], [5.651, 7.802, 24.133], [9.154, 3.923, 22.659], [7.294, 3.92, 18.764], [7.404, 1.259, 23.758], [3.903, 10.285, 22.372], [9.182, 1.103, 20.589], [5.015, 2.458, 15.826], [5.653, 9.173, 22.661], [3.899, 2.433, 20.087], [7.399, 2.512, 22.175], [5.625, 3.634, 20.554], [9.14, 10.31, 19.094], [9.155, 5.361, 24.185], [5.652, 8.955, 20.546], [7.405, 5.038, 22.369], [0.12, 8.904, 18.498], [6.926, 6.915, 16.739], [9.191, 10.121, 15.659], [1.968, 1.013, 15.596], [8.462, 7.195, 16.102], [5.598, 8.026, 16.777], [0.858, 6.575, 11.744], [5.69, 10.083, 18.897], [6.848, 3.69, 15.273], [9.714, 2.011, 16.569], [8.282, 10.618, 14.291], [4.39, 10.507, 14.94], [7.412, 2.455, 11.659], [7.318, 9.268, 18.787], [4.019, 6.448, 18.454], [1.747, 0.907, 13.872], [2.914, 4.172, 14.838], [2.617, 5.428, 16.644], [4.359, 6.695, 14.604], [10.509, 8.206, 16.08], [5.516, 1.3, 13.024], [5.793, 0.322, 17.27], [1.429, 2.646, 15.834]]}, "notes_on_the_results": {"known_limit": "Where our DFT code holds a lanthanide's 4f shell in the core, it uses pslibrary's PAW files with an added f projector. That projector was set by agreement with VASP, so a repeat in VASP isn't wholly independent. "}, "run_times": ["melt and quench of 2 cells with the learned potential PET-MAD, 64 runs (166 atoms): 2,229 to 7,440 s each on 4 vCPUs (AMD EPYC, Intel Xeon).", "r²SCAN relaxation in our DFT code, 127 runs (166 atoms): 146 to 2,264 s each on 16 vCPUs (AMD EPYC, Intel Xeon).", "HSE06 single point in our DFT code, 4 runs (166 atoms): 524 to 1,050 s each on 16 vCPUs (AMD EPYC, Intel Xeon)."]}